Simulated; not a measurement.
{"material": "amorphous Hf₀.₉Si₀.₁O₁.₄₅N₀.₃₆ on Si", "family": "amorphous insulators on silicon, germanium and other cubic channels", "design": {"channel": "Si", "host": "Hf", "guest": "Si", "share": 0.1, "nitrogen": 0.2}, "what": "one periodic stack of amorphous Hf₀.₉Si₀.₁O₁.₄₅N₀.₃₆ and Si(001), with two interfaces", "formula": "Hf37N18O71Si92", "method": "A stack is periodic, with two abrupt interfaces on Si(001), and has no native oxide, interlayer, hydrogen or fixed charge. The insulator has just enough extra anions to take the electrons of the faces' cut bonds. The insulator was melted and quenched between the faces by the learned potential PET-MAD, with every mass set to 25 u, under restraints that keep the channel whole, its back bonds free of anions, the anions apart and the film unpolarised. Then r²SCAN relaxed it for up to about eight steps at one k-point, with the channel's inner planes held, and lined up the two sides by the potentials at their atoms. The insulator's edges are medians over 6 cells of the glass alone, which PET-MAD quenched and r²SCAN relaxed. They are from PBE0 with 1/ε∞ of exact exchange, in one snapshot of PET-MAD's zero-point and 300 K vibrations. The channel's edges are HSE06's at r²SCAN's lattice, with the valence edge raised as spin–orbit coupling raises r²SCAN's. The code is our DFT code, but for the channel's lattice and spin–orbit shift and the glass's ε∞, which are VASP's.", "check_against_measurements": {"summary": "This method failed its check, against internal photoemission from one group on 12 channels and photoemission from seven groups on silicon. Between channels, a change in the insulator's conduction edge over the channel's valence edge was 0.68 eV off (root mean square), where 0.5 was allowed and predicting no change gives 0.70. A change of insulator was 0.69 eV off for electrons, against 0.64, and 0.87 for holes, against 0.92. Without silica, both were about twice as far off as predicting no change. Against internal photoemission, the conduction edges of insulators other than silica lay 0.5 eV too low on silicon, on average, and 0.5 eV too high on germanium. Barriers for holes were 0.7 eV too high on average, and Al₂O₃'s and HfO₂'s on silicon 0.9 to 2.3 eV too high. Nine of the alloy channels weren't compared, SiGe among them. The channel's gap, which the barrier for electrons subtracts, is unchecked, as are the density, the permittivity and the bonds.", "properties": {}}, "caveats": ["The potential feels no long-range field, and it sets where the ions near the interface end up, and so the interface's dipole. Melting eight pairs again in r²SCAN moved their mean barriers by up to 0.7 eV, and the standard errors leave that out.", "A stack has a gap if r²SCAN gives it over 0.3 eV at its one k-point. The others are averaged in, and the mean is unsound if they are the majority.", "By our own rule, a cell is partly crystallised if its cations' strongest Bragg peak is over half a perfect crystal's. Glassy ones have 0.15 to 0.4 of it, and some lie between.", "The hybrid's gaps of these glasses can miss those of real films by about 2 eV either way. Silica's is 9.9 eV against a measured 8.9 (Afanas'ev and Stesmans, 2000)."], "against_photoemission": "This very pair wasn't compared. In the check's Hf₀.₉Si₀.₁O₂ on Si, the insulator's conduction edge over the channel's valence edge is 0.25 eV below one group's measured value, and the barrier for holes is 0.63 eV above one group's measured value. Nitrogen moves the valence edge, and this design may miss by another amount.", "this_stack": {"electron_barrier_ev": 1.456, "hole_barrier_ev": 2.368, "r2scan_gap_at_one_k_point_ev": 0.302}, "mean_of_all_stacks": {"electron_barrier_ev": 1.272, "hole_barrier_ev": 2.552, "percent_with_a_gap": 80.0}, "partly_crystallised": false, "strongest_bragg_peak_of_the_cations": 0.241, "mean_atom_of_the_channel_faces": {"bonds_to_insulator_anions": 1.875, "bonds_to_insulator_cations": 0.0, "bonds_along_the_face": 0.125, "share_with_under_four_bonds": 0.0}, "largest_force_left_ev_angstrom": 0.087, "quench_ps": 13.8, "structure_from_learned_potential": {"lattice_angstrom": [[10.88, 0.0, 0.0], [0.0, 10.88, 0.0], [0.0, 0.0, 29.781]], "sites_fractional": [["Si", 0.0183, 0.0173, 0.4568], ["Si", 0.2329, 0.2169, 0.4539], ["Si", 0.0265, 0.5355, 0.455], ["Si", 0.1869, 0.7001, 0.4531], ["Si", 0.5273, 0.0271, 0.4554], ["Si", 0.7243, 0.2337, 0.466], ["Si", 0.5012, 0.5262, 0.4614], ["Si", 0.721, 0.7225, 0.4536], ["Si", 0.1241, 0.3737, 0.4133], ["Si", 0.3766, 0.1183, 0.4079], ["Si", 0.1166, 0.87, 0.4106], ["Si", 0.3629, 0.6259, 0.412], ["Si", 0.6161, 0.3738, 0.417], ["Si", 0.8695, 0.1317, 0.4152], ["Si", 0.6235, 0.8751, 0.4096], ["Si", 0.8705, 0.62, 0.4094], ["Si", 0.9968, 0.2504, 0.367], ["Si", 0.2481, 0.9927, 0.365], ["Si", 0.9935, 0.748, 0.3643], ["Si", 0.2484, 0.4954, 0.3656], ["Si", 0.4992, 0.2523, 0.3661], ["Si", 0.7533, 0.0013, 0.3666], ["Si", 0.4941, 0.7498, 0.366], ["Si", 0.7433, 0.4919, 0.3667], ["Si", 0.125, 0.125, 0.3196], ["Si", 0.375, 0.375, 0.3196], ["Si", 0.125, 0.625, 0.3196], ["Si", 0.375, 0.875, 0.3196], ["Si", 0.625, 0.125, 0.3196], ["Si", 0.875, 0.375, 0.3196], ["Si", 0.625, 0.625, 0.3196], ["Si", 0.875, 0.875, 0.3196], ["Si", 0.0, 0.0, 0.274], ["Si", 0.25, 0.25, 0.274], ["Si", 0.0, 0.5, 0.274], ["Si", 0.25, 0.75, 0.274], ["Si", 0.5, 0.0, 0.274], ["Si", 0.75, 0.25, 0.274], ["Si", 0.5, 0.5, 0.274], ["Si", 0.75, 0.75, 0.274], ["Si", 0.125, 0.375, 0.2283], ["Si", 0.375, 0.125, 0.2283], ["Si", 0.125, 0.875, 0.2283], ["Si", 0.375, 0.625, 0.2283], ["Si", 0.625, 0.375, 0.2283], ["Si", 0.875, 0.125, 0.2283], ["Si", 0.625, 0.875, 0.2283], ["Si", 0.875, 0.625, 0.2283], ["Si", 0.0, 0.25, 0.1827], ["Si", 0.25, 0.0, 0.1827], ["Si", 0.0, 0.75, 0.1827], ["Si", 0.25, 0.5, 0.1827], ["Si", 0.5, 0.25, 0.1827], ["Si", 0.75, 0.0, 0.1827], ["Si", 0.5, 0.75, 0.1827], ["Si", 0.75, 0.5, 0.1827], ["Si", 0.125, 0.125, 0.137], ["Si", 0.375, 0.375, 0.137], ["Si", 0.125, 0.625, 0.137], ["Si", 0.375, 0.875, 0.137], ["Si", 0.625, 0.125, 0.137], ["Si", 0.875, 0.375, 0.137], ["Si", 0.625, 0.625, 0.137], ["Si", 0.875, 0.875, 0.137], ["Si", 0.9952, 0.0063, 0.0879], ["Si", 0.2479, 0.2541, 0.0902], ["Si", 0.9967, 0.5043, 0.0916], ["Si", 0.2447, 0.7568, 0.0911], ["Si", 0.5019, 0.0002, 0.0909], ["Si", 0.7509, 0.2485, 0.0901], ["Si", 0.5028, 0.4957, 0.0899], ["Si", 0.7509, 0.7496, 0.0901], ["Si", 0.1212, 0.3833, 0.046], ["Si", 0.3831, 0.1353, 0.0464], ["Si", 0.1319, 0.8943, 0.0421], ["Si", 0.3675, 0.6203, 0.0494], ["Si", 0.6317, 0.3719, 0.042], ["Si", 0.8676, 0.129, 0.0391], ["Si", 0.6257, 0.8717, 0.0442], ["Si", 0.8755, 0.6275, 0.043], ["Si", 0.9822, 0.2843, 0.9978], ["Si", 0.2918, 0.9998, 0.9957], ["Si", 0.027, 0.7411, 0.0028], ["Si", 0.2303, 0.5235, 0.9991], ["Si", 0.5277, 0.2252, 0.9966], ["Si", 0.7171, 0.0134, 0.9936], ["Si", 0.4688, 0.7631, 0.006], ["Si", 0.7752, 0.4762, 0.996], ["N", 0.8855, 0.0891, 0.8257], ["N", 0.6052, 0.1054, 0.9693], ["Hf", 0.8845, 0.4443, 0.9006], ["O", 0.9014, 0.6369, 0.8985], ["Hf", 0.6212, 0.2687, 0.6261], ["Hf", 0.0877, 0.6653, 0.9146], ["O", 0.08, 0.9847, 0.7726], ["N", 0.2576, 0.6683, 0.8786], ["N", 0.9622, 0.1797, 0.7372], ["N", 0.2452, 0.4506, 0.6735], ["Hf", 0.8805, 0.4118, 0.5524], ["Hf", 0.1552, 0.1297, 0.9134], ["N", 0.8624, 0.0861, 0.6646], ["Hf", 0.8352, 0.0973, 0.8938], ["Hf", 0.867, 0.3116, 0.6906], ["O", 0.4486, 0.9023, 0.8754], ["Hf", 0.8702, 0.6121, 0.6345], ["O", 0.9746, 0.7918, 0.953], ["N", 0.1602, 0.5924, 0.7955], ["Hf", 0.9299, 0.256, 0.8026], ["O", 0.6571, 0.0534, 0.8694], ["O", 0.9739, 0.5014, 0.5051], ["Hf", 0.1297, 0.2655, 0.7236], ["N", 0.7265, 0.4911, 0.8587], ["Si", 0.1908, 0.715, 0.8283], ["Si", 0.6489, 0.5618, 0.8987], ["O", 0.0409, 0.2736, 0.6579], ["N", 0.6288, 0.1204, 0.4792], ["O", 0.7572, 0.5628, 0.578], ["Hf", 0.2712, 0.0825, 0.6335], ["Hf", 0.3127, 0.6295, 0.6754], ["O", 0.2493, 0.8276, 0.7988], ["O", 0.6082, 0.9512, 0.6834], ["O", 0.3504, 0.4177, 0.8299], ["O", 0.6388, 0.132, 0.7692], ["O", 0.4614, 0.6943, 0.8218], ["O", 0.5471, 0.4161, 0.663], ["Si", 0.6596, 0.2721, 0.7517], ["Hf", 0.0363, 0.9654, 0.8367], ["O", 0.9562, 0.4399, 0.8274], ["O", 0.9464, 0.7795, 0.5964], ["N", 0.7876, 0.345, 0.7681], ["Hf", 0.2018, 0.9204, 0.7295], ["O", 0.0143, 0.2876, 0.5676], ["Hf", 0.0503, 0.6021, 0.7365], ["O", 0.6864, 0.2501, 0.6974], ["O", 0.6076, 0.0953, 0.6044], ["O", 0.2509, 0.9028, 0.6611], ["N", 0.3075, 0.0545, 0.942], ["O", 0.7839, 0.7722, 0.4987], ["O", 0.7114, 0.5224, 0.9468], ["O", 0.5905, 0.8977, 0.7786], ["O", 0.4831, 0.7081, 0.956], ["O", 0.4569, 0.9493, 0.4941], ["O", 0.7877, 0.3103, 0.5073], ["Hf", 0.6129, 0.684, 0.5928], ["Hf", 0.4958, 0.0731, 0.9083], ["Hf", 0.3044, 0.6607, 0.5561], ["O", 0.6441, 0.5764, 0.7626], ["O", 0.7738, 0.9509, 0.9465], ["O", 0.0242, 0.9253, 0.6945], ["Hf", 0.5108, 0.0406, 0.7252], ["O", 0.0995, 0.018, 0.6102], ["Hf", 0.7983, 0.5207, 0.7965], ["O", 0.0718, 0.2237, 0.9609], ["O", 0.7072, 0.6973, 0.6549], ["O", 0.2194, 0.6974, 0.6152], ["O", 0.1268, 0.1175, 0.4683], ["O", 0.2946, 0.4633, 0.9545], ["Hf", 0.0913, 0.828, 0.6406], ["O", 0.6157, 0.6229, 0.4694], ["O", 0.83, 0.9619, 0.7464], ["Hf", 0.8603, 0.8709, 0.5465], ["O", 0.2135, 0.7296, 0.5062], ["N", 0.2731, 0.2533, 0.6018], ["O", 0.4466, 0.1758, 0.6813], ["O", 0.9873, 0.4969, 0.6048], ["Hf", 0.4726, 0.5297, 0.7897], ["O", 0.3084, 0.2605, 0.4973], ["Hf", 0.4351, 0.7184, 0.8926], ["O", 0.2574, 0.4833, 0.569], ["Hf", 0.3059, 0.2093, 0.8185], ["O", 0.5015, 0.5291, 0.8938], ["N", 0.4242, 0.5544, 0.7264], ["O", 0.8458, 0.0369, 0.5756], ["Si", 0.9267, 0.0339, 0.7144], ["N", 0.885, 0.3858, 0.9706], ["O", 0.2197, 0.2958, 0.8819], ["Hf", 0.1482, 0.4457, 0.8379], ["O", 0.4829, 0.6467, 0.645], ["O", 0.1934, 0.7265, 0.7141], ["O", 0.3768, 0.8771, 0.9968], ["O", 0.4294, 0.5004, 0.5086], ["O", 0.7919, 0.49, 0.6808], ["O", 0.4734, 0.2841, 0.9498], ["Hf", 0.5088, 0.9315, 0.5567], ["N", 0.6834, 0.8554, 0.5817], ["Hf", 0.7386, 0.9824, 0.8032], ["Hf", 0.8196, 0.7997, 0.9083], ["O", 0.4375, 0.2099, 0.8694], ["O", 0.8023, 0.3008, 0.6164], ["O", 0.12, 0.2879, 0.7989], ["O", 0.9724, 0.9503, 0.5019], ["O", 0.2058, 0.1062, 0.7012], ["O", 0.0693, 0.7823, 0.8524], ["O", 0.5338, 0.3509, 0.7591], ["O", 0.9036, 0.6476, 0.7684], ["O", 0.4016, 0.0706, 0.7926], ["Hf", 0.1477, 0.3885, 0.6151], ["N", 0.4642, 0.7481, 0.5584], ["O", 0.8772, 0.2695, 0.8809], ["O", 0.6541, 0.7134, 0.896], ["O", 0.3024, 0.2848, 0.7522], ["N", 0.0028, 0.0214, 0.9027], ["O", 0.3886, 0.9057, 0.7344], ["Hf", 0.4002, 0.3596, 0.7019], ["O", 0.8324, 0.868, 0.8483], ["O", 0.012, 0.4239, 0.7246], ["N", 0.1326, 0.6374, 0.9806], ["O", 0.5406, 0.3346, 0.5735], ["O", 0.191, 0.0786, 0.8461], ["O", 0.0732, 0.4859, 0.8988], ["Hf", 0.4272, 0.8858, 0.8053], ["Hf", 0.6113, 0.5717, 0.6929], ["Hf", 0.9634, 0.1433, 0.6074], ["O", 0.3762, 0.9988, 0.5908], ["Hf", 0.7206, 0.9824, 0.6335], ["O", 0.9999, 0.6801, 0.6744], ["Hf", 0.3718, 0.3426, 0.5507], ["Hf", 0.3807, 0.3793, 0.9052]]}, "structure_after_r2scan": {"lattice_angstrom": [[10.88, 0.0, 0.0], [0.0, 10.88, 0.0], [0.0, 0.0, 29.781]], "sites_fractional": [["Si", 0.0223, 0.0163, 0.4586], ["Si", 0.237, 0.2147, 0.4553], ["Si", 0.0279, 0.532, 0.4567], ["Si", 0.1863, 0.6981, 0.4538], ["Si", 0.5277, 0.0224, 0.4548], ["Si", 0.7252, 0.232, 0.4672], ["Si", 0.5017, 0.5275, 0.4629], ["Si", 0.7237, 0.7195, 0.4537], ["Si", 0.1261, 0.3723, 0.4144], ["Si", 0.377, 0.1168, 0.4076], ["Si", 0.1181, 0.8691, 0.4111], ["Si", 0.3632, 0.6264, 0.4126], ["Si", 0.6153, 0.3741, 0.4176], ["Si", 0.8723, 0.129, 0.4159], ["Si", 0.6276, 0.8728, 0.409], ["Si", 0.8724, 0.6159, 0.4098], ["Si", 0.9976, 0.2502, 0.3679], ["Si", 0.2476, 0.9922, 0.3653], ["Si", 0.9933, 0.7476, 0.365], ["Si", 0.2489, 0.495, 0.3663], ["Si", 0.4997, 0.2517, 0.3668], ["Si", 0.7544, 0.002, 0.3669], ["Si", 0.4945, 0.7495, 0.3665], ["Si", 0.7429, 0.4911, 0.3671], ["Si", 0.125, 0.125, 0.3196], ["Si", 0.375, 0.375, 0.3196], ["Si", 0.125, 0.625, 0.3196], ["Si", 0.375, 0.875, 0.3196], ["Si", 0.625, 0.125, 0.3196], ["Si", 0.875, 0.375, 0.3196], ["Si", 0.625, 0.625, 0.3196], ["Si", 0.875, 0.875, 0.3196], ["Si", 0.0, 0.0, 0.274], ["Si", 0.25, 0.25, 0.274], ["Si", 0.0, 0.5, 0.274], ["Si", 0.25, 0.75, 0.274], ["Si", 0.5, 0.0, 0.274], ["Si", 0.75, 0.25, 0.274], ["Si", 0.5, 0.5, 0.274], ["Si", 0.75, 0.75, 0.274], ["Si", 0.125, 0.375, 0.2283], ["Si", 0.375, 0.125, 0.2283], ["Si", 0.125, 0.875, 0.2283], ["Si", 0.375, 0.625, 0.2283], ["Si", 0.625, 0.375, 0.2283], ["Si", 0.875, 0.125, 0.2283], ["Si", 0.625, 0.875, 0.2283], ["Si", 0.875, 0.625, 0.2283], ["Si", 0.0, 0.25, 0.1827], ["Si", 0.25, 0.0, 0.1827], ["Si", 0.0, 0.75, 0.1827], ["Si", 0.25, 0.5, 0.1827], ["Si", 0.5, 0.25, 0.1827], ["Si", 0.75, 0.0, 0.1827], ["Si", 0.5, 0.75, 0.1827], ["Si", 0.75, 0.5, 0.1827], ["Si", 0.125, 0.125, 0.137], ["Si", 0.375, 0.375, 0.137], ["Si", 0.125, 0.625, 0.137], ["Si", 0.375, 0.875, 0.137], ["Si", 0.625, 0.125, 0.137], ["Si", 0.875, 0.375, 0.137], ["Si", 0.625, 0.625, 0.137], ["Si", 0.875, 0.875, 0.137], ["Si", 0.9965, 0.0053, 0.0889], ["Si", 0.2484, 0.2543, 0.091], ["Si", 0.999, 0.5024, 0.0914], ["Si", 0.2462, 0.7558, 0.0917], ["Si", 0.5043, 0.9992, 0.0914], ["Si", 0.7517, 0.2482, 0.0911], ["Si", 0.5043, 0.4945, 0.0909], ["Si", 0.753, 0.748, 0.0907], ["Si", 0.1249, 0.3822, 0.0452], ["Si", 0.3858, 0.1374, 0.0483], ["Si", 0.1341, 0.8954, 0.0432], ["Si", 0.3706, 0.6188, 0.0504], ["Si", 0.6343, 0.3725, 0.0433], ["Si", 0.8706, 0.1304, 0.0408], ["Si", 0.6312, 0.8717, 0.0445], ["Si", 0.878, 0.6278, 0.0432], ["Si", 0.9833, 0.2821, 0.9988], ["Si", 0.2982, 0.0007, 0.9986], ["Si", 0.0322, 0.7413, 0.0043], ["Si", 0.2352, 0.5245, 0.9998], ["Si", 0.5318, 0.2243, 0.9988], ["Si", 0.725, 0.0157, 0.9956], ["Si", 0.4721, 0.7633, 0.0081], ["Si", 0.7785, 0.4757, 0.9975], ["N", 0.9111, 0.0795, 0.8257], ["N", 0.6085, 0.103, 0.9731], ["Hf", 0.8958, 0.4422, 0.9014], ["O", 0.9068, 0.6359, 0.9023], ["Hf", 0.6232, 0.2569, 0.6336], ["Hf", 0.0932, 0.6718, 0.9157], ["O", 0.1514, 0.0578, 0.7704], ["N", 0.2608, 0.6908, 0.8799], ["N", 0.9521, 0.1721, 0.7377], ["N", 0.2609, 0.458, 0.6704], ["Hf", 0.8854, 0.4043, 0.5542], ["Hf", 0.1726, 0.1329, 0.916], ["N", 0.8612, 0.0556, 0.6639], ["Hf", 0.8625, 0.0883, 0.8936], ["Hf", 0.8846, 0.3211, 0.6927], ["O", 0.4632, 0.9099, 0.8771], ["Hf", 0.8772, 0.6098, 0.6353], ["O", 0.9816, 0.7957, 0.955], ["N", 0.1707, 0.5948, 0.7975], ["Hf", 0.9369, 0.2556, 0.8047], ["O", 0.6739, 0.0711, 0.8725], ["O", 0.9791, 0.4976, 0.5073], ["Hf", 0.1372, 0.2211, 0.7287], ["N", 0.7362, 0.4885, 0.8627], ["Si", 0.1908, 0.7221, 0.8287], ["Si", 0.6533, 0.5596, 0.9014], ["O", 0.0509, 0.2555, 0.6605], ["N", 0.6255, 0.1204, 0.4783], ["O", 0.7641, 0.5523, 0.5796], ["Hf", 0.2615, 0.0686, 0.6257], ["Hf", 0.3222, 0.6354, 0.6746], ["O", 0.2397, 0.8454, 0.8004], ["O", 0.6137, 0.9448, 0.6883], ["O", 0.3561, 0.4203, 0.8311], ["O", 0.6566, 0.1352, 0.7711], ["O", 0.461, 0.7015, 0.8221], ["O", 0.5639, 0.4208, 0.6681], ["Si", 0.6709, 0.2777, 0.7541], ["Hf", 0.0764, 0.976, 0.8345], ["O", 0.9638, 0.442, 0.8296], ["O", 0.9467, 0.7748, 0.5984], ["N", 0.7962, 0.3517, 0.7726], ["Hf", 0.219, 0.9253, 0.7277], ["O", 0.0137, 0.2772, 0.569], ["Hf", 0.0649, 0.5925, 0.7368], ["O", 0.7083, 0.2561, 0.701], ["O", 0.6115, 0.0858, 0.6098], ["O", 0.2563, 0.8931, 0.6601], ["N", 0.32, 0.0568, 0.9457], ["O", 0.792, 0.7687, 0.4978], ["O", 0.706, 0.5247, 0.9511], ["O", 0.598, 0.9022, 0.7837], ["O", 0.4827, 0.7128, 0.9573], ["O", 0.4581, 0.9378, 0.4916], ["O", 0.7873, 0.3056, 0.5093], ["Hf", 0.6164, 0.6716, 0.5925], ["Hf", 0.5123, 0.082, 0.9091], ["Hf", 0.303, 0.6486, 0.5553], ["O", 0.6508, 0.5805, 0.7662], ["O", 0.789, 0.9577, 0.9488], ["O", 0.0377, 0.9272, 0.7021], ["Hf", 0.5231, 0.0472, 0.7284], ["O", 0.0907, 0.0054, 0.6099], ["Hf", 0.8063, 0.5246, 0.7994], ["O", 0.0652, 0.213, 0.9611], ["O", 0.7159, 0.6998, 0.6539], ["O", 0.2187, 0.6944, 0.6142], ["O", 0.1301, 0.1169, 0.4703], ["O", 0.3037, 0.4656, 0.9557], ["Hf", 0.092, 0.8211, 0.643], ["O", 0.6162, 0.624, 0.4711], ["O", 0.8408, 0.9464, 0.7508], ["Hf", 0.8635, 0.8654, 0.5471], ["O", 0.2126, 0.7258, 0.5071], ["N", 0.2763, 0.2447, 0.6015], ["O", 0.4836, 0.1911, 0.6851], ["O", 0.9908, 0.4844, 0.6092], ["Hf", 0.4782, 0.5343, 0.791], ["O", 0.3176, 0.2555, 0.4978], ["Hf", 0.4417, 0.7255, 0.8937], ["O", 0.2582, 0.472, 0.5698], ["Hf", 0.3201, 0.2113, 0.8186], ["O", 0.5054, 0.5324, 0.894], ["N", 0.4301, 0.5574, 0.7278], ["O", 0.839, 0.0295, 0.5749], ["Si", 0.9204, 0.0253, 0.7151], ["N", 0.8881, 0.3864, 0.9717], ["O", 0.229, 0.2992, 0.8847], ["Hf", 0.1549, 0.4446, 0.8388], ["O", 0.4939, 0.6489, 0.6468], ["O", 0.2011, 0.7256, 0.7154], ["O", 0.3756, 0.8744, 0.0021], ["O", 0.4311, 0.4995, 0.5103], ["O", 0.8047, 0.4971, 0.6852], ["O", 0.4823, 0.2827, 0.9509], ["Hf", 0.5091, 0.9143, 0.554], ["N", 0.6817, 0.8432, 0.5791], ["Hf", 0.7484, 0.9844, 0.8064], ["Hf", 0.8194, 0.7956, 0.9133], ["O", 0.4499, 0.2174, 0.8702], ["O", 0.8108, 0.2891, 0.6214], ["O", 0.1259, 0.2824, 0.8036], ["O", 0.9771, 0.9488, 0.5036], ["O", 0.2414, 0.1019, 0.6937], ["O", 0.0643, 0.7872, 0.8495], ["O", 0.5427, 0.3529, 0.7627], ["O", 0.9192, 0.6395, 0.7684], ["O", 0.4236, 0.078, 0.7935], ["Hf", 0.1542, 0.379, 0.6182], ["N", 0.4643, 0.7345, 0.5592], ["O", 0.8966, 0.2643, 0.8807], ["O", 0.6569, 0.7109, 0.8985], ["O", 0.3065, 0.285, 0.7522], ["N", 0.0331, 0.0141, 0.8991], ["O", 0.4004, 0.9079, 0.7369], ["Hf", 0.4066, 0.3665, 0.7035], ["O", 0.8203, 0.8776, 0.8573], ["O", 0.0342, 0.41, 0.7275], ["N", 0.1372, 0.6385, 0.9818], ["O", 0.5394, 0.3306, 0.5818], ["O", 0.2284, 0.0756, 0.8519], ["O", 0.0844, 0.4918, 0.8996], ["Hf", 0.4324, 0.8915, 0.8072], ["Hf", 0.6213, 0.5766, 0.6955], ["Hf", 0.951, 0.1361, 0.6085], ["O", 0.3791, 0.9889, 0.5873], ["Hf", 0.717, 0.9603, 0.6352], ["O", 0.0045, 0.6772, 0.6766], ["Hf", 0.3774, 0.3355, 0.5528], ["Hf", 0.3903, 0.3808, 0.9063]]}, "definitions": "The barrier for holes is the channel's valence edge less the insulator's, and that for electrons is the insulator's conduction edge less the channel's. By our own rule, the glass's valence edge passes over one filled level for every 20 anions, which in oxides usually puts it 0.2 to 0.7 eV under the highest, and with nitrogen can put it further. Its conduction edge passes over up to as many empty levels that are spread over fewer than ten atoms.", "run_times": ["r²SCAN and HSE06 on the channel's crystal in our DFT code (8 atoms): 26 s on 16 vCPUs (Intel Xeon).", "melt, quench and vibrations of the glass with PET-MAD, 6 runs (107 atoms): 871 to 2,624 s each on 4 vCPUs (AMD EPYC, Intel Xeon).", "r²SCAN relaxation of the glass in our DFT code, 6 runs (107 atoms): 244 to 1,054 s each on 16 vCPUs (AMD EPYC, Intel Xeon).", "levels of the glass in our DFT code, once with HSE06 and twice with dielectric-dependent PBE0, 6 runs (107 atoms): 476 to 722 s each on 16 vCPUs (AMD EPYC, Intel Xeon).", "melt and quench of the insulator on the channel with PET-MAD, 10 runs (218 atoms): 851 to 2,001 s each on 16 vCPUs (AMD EPYC, Intel Xeon).", "r²SCAN relaxation of the stack in our DFT code, 10 runs (218 atoms): 180 to 528 s each on 16 vCPUs (AMD EPYC, Intel Xeon)."]}